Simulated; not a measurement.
{"formula": "ZnSb2O6", "space_group": "P4_2/mnm", "property": "relaxed structure and ground state", "method": {"name": "PBE", "program": "dft", "in_general": "The crystal is relaxed with density functional theory in a plane-wave PAW code, using PBE, a GGA functional, with spin. DFT starts from a learned potential's guess (PET-MAD or PET-OMat) where that lies near the starting structure, and from the starting structure too where the guess goes far. A few collinear magnetic orders are tried wherever a moment survives, and the relaxation keeps the starting symmetry unless such an order lowers it. All this is at 0 K, for perfectly ordered crystals, without zero-point energy, spin–orbit coupling, a Hubbard U or long-range dispersion forces."}, "structure": {"cell": {"a": 4.754, "c": 9.416}, "sites": [["Zn", "2a", 0, 0, 0], ["Sb", "4e", 0, 0, 0.3321], ["O", "4f", 0.3115, 0.3115, 0], ["O", "8j", 0.3017, 0.3017, 0.3274]], "relaxed_in": "PBE", "starting_structure": "a measured one from the Crystallography Open Database", "before_relaxation": {"space_group": "P4_2/mnm", "cell": {"a": 4.664, "c": 9.263}, "sites": [["Zn", "2a", 0, 0, 0], ["Sb", "4e", 0, 0, 0.3322], ["O", "4f", 0.315, 0.315, 0], ["O", "8j", 0.304, 0.304, 0.325]]}}, "values": {"volume_Å3_per_atom": 11.82, "density_g_per_cm3": 6.32, "formation_energy_eV_per_atom": -1.358, "band_gap_eV": 0.58, "least_direct_gap_eV": 0.58, "magnetic_order": "none"}, "measured": ["Measured at an unlisted temperature: a = 4.664 Å and c = 9.263 Å (Ercit et al., The Canadian Mineralogist, 2002; COD 9004697). The relaxed volume is 5.6% larger. In the measured cell, the relaxed fractional coordinates put every atom within 0.03 Å of its measured place."], "notes_on_the_results": {"notes": ["Relaxed ZnSb₂O₆: space group P4_2/mnm, 18 atoms in the primitive cell, 11.82 Å³ per atom, 6.32 g/cm³", "Neighbours: Zn has 6 O (2 at 2.09 and 4 at 2.10 Å) [ZnO₆ octahedron, angles 79 to 101°]. Sb has 6 O (2 at 2.01 and 4 at 2.03 Å) [SbO₆ octahedron, angles 77 to 100°]. O1 has 2 Sb at 2.03 Å and 1 Zn at 2.09 Å. O2 has 2 Sb at 2.01 and 2.03 Å and 1 Zn at 2.10 Å. The shortest Zn–Sb distance is 3.13 Å and Sb–Sb 3.16 Å.", "Formation energy: −1.358 eV per atom, from hcp Zn (space group P6_3/mmc), rhombohedral Sb (space group R-3m) and O₂ molecules.", "Magnetism: no moments survive from a start with parallel spins.", "Band gap (PBE): 0.58 eV, direct, at Γ."]}, "run_times": {"this_calculation": ["PBE single point, 3 runs (18 atoms): from 10 s (192 k-points) to 16 s (75 k-points, spin-polarised) on 4 vCPUs, summing to 40 s.", "PBE relaxation (18 atoms, 100 k-points, 7 steps): 16 s on 4 vCPUs (Intel Xeon).", "PBE single point with band energies, 2 runs (18 atoms, 100 k-points): 11 s (bands at 3 k-points) and 17 s (bands at 65 k-points) on 4 vCPUs.", "Together these used 5.6 vCPU-minutes."]}}